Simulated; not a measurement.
{"formula": "RbF4", "space_group": "P1", "property": "spin–orbit splittings at the band edges", "method": {"name": "r²SCAN with spin–orbit coupling", "program": "dft", "known_error": "In our tests on 11 semiconductors with no atom heavier than tellurium, r²SCAN's split-off energies were typically 5% under the measured ones (in Carrier and Wei, arXiv:cond-mat/0403409), while its gaps are usually too narrow, and its spin splittings have had only one test against measurement (Sakano et al., arXiv:1205.3005)."}, "notes": ["The bands, and so the gap, were made self-consistent with spin–orbit coupling, with no atom moved.", "Coordinates of k are in the reciprocal axes of the conventional cell.", "The remaining notes are on the crystal's structure and ground state.", "DFT overbinds the F₃⁻ ion. In our test of the free ion, F⁻ and F₂ bind by 1.03 eV in CCSD(T), but by 1.76 in r²SCAN and 1.24 in HSE06. So a crystal that holds it can seem more stable than it is, by about that difference for each ion. In our tests on three salts of Br₃⁻ and I₃⁻, which are measured from the solid halogens, r²SCAN and HSE06 differed by under 0.1 eV, against 0.6 to 0.7 for those of F₃⁻.", "The gap of a halide in r²SCAN is typically 25 to 35% too narrow, by our tests."], "structure": {"cell": {"a": 4.538, "b": 5.398, "c": 7.608, "alpha": 89.14, "beta": 86.66, "gamma": 75.08}, "sites": [["Rb", "1a", 0, 0, 0], ["Rb", "1a", 0.4532, 0.6366, 0.4829], ["F", "1a", 0.2203, 0.2972, 0.7153], ["F", "1a", 0.2209, 0.3146, 0.2434], ["F", "1a", 0.4744, 0.0157, 0.2236], ["F", "1a", 0.5254, 0.0738, 0.7002], ["F", "1a", 0.5042, 0.4926, 1.0114], ["F", "1a", 0.6677, 0.6119, 0.8736], ["F", "1a", 0.878, 0.7997, 0.6841], ["F", "1a", 0.9746, 0.6117, 0.2584]], "relaxed_in": "r²SCAN", "starting_structure": "a guess, made by putting other elements into another crystal's structure, and relaxing or resizing it with learned potentials"}, "values": {"r²SCAN_gap_without_the_coupling_eV": 2.69, "r²SCAN_gap_with_the_coupling_eV": 2.67, "valence_top_at": "near k = (0.46, 0.08, 0.17)", "conduction_bottom_at": "near k = (−0.25, 0.25, 0.17)", "valence_spin_splitting_meV": 23, "conduction_spin_splitting_meV": 1}, "ground_state": {"method": "r²SCAN", "program": "dft", "energy_above_hull_meV_per_atom": 12, "magnetic_order": "none"}, "notes_on_the_results": {"notes": ["Without the coupling, neither edge is a threefold level that lies clear of the other bands, so no split-off energy is given.", "Spins at the valence edge: the band's two branches lie 23 meV apart. The edge lies 0.192 Å⁻¹ from the zone-boundary point k = (0.5, 0, 0), where time reversal makes them meet, and 17 meV higher than the band there. The mean of the two branches is higher at the edge too, and without the coupling the edge already lies 0.19 Å⁻¹ from that point. So it has been moved by something besides the splitting, and no linear coefficient describes it. Close to that point the band's branches part by 2αk, with α of 0.19 eV Å roughly along [1 −1 0] and next to nothing across it, which doesn't count as the edge's.", "Spins at the conduction edge: the band's two branches lie 1.3 meV apart. The edge is a valley away from the k-points at which time reversal makes them meet, so it has no linear coefficient."]}, "run_times": {"this_property": ["r²SCAN+SOC single point with band energies (10 atoms, 60 k-points, with a search for the band edges over many further k-points): 34 s on 16 vCPUs (Intel Xeon)."]}}